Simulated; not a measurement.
{"formula": "HfZr6Ti", "space_group": "Amm2", "property": "optical response and colour of a metal", "method": {"name": "r²SCAN", "program": "dft", "known_error": "In our tests on 21 metals, its reflectance near 633 nm missed the measured one by 4 percentage points in the median, but by 19 to 28 in copper, TiN and AuAl₂, and in an earlier test by 38 in VN."}, "notes": ["The spectrum is that of independent particles, without local fields or spin–orbit coupling. The free electrons' damping isn't calculated, but taken as 0.1 eV. The transitions between bands are smeared by 0.1 eV, and their lifetimes, which would smooth peaks and dips, are left out.", "A reflectance is a flat surface's at normal incidence, and the colour is that of its mirror reflection in daylight. They and ε are means over polarisations. The film is free-standing and has that mean ε, and the sunlight is AM1.5G. The sphere is far smaller than the wavelength, and a value for a range is a mean over photon energy.", "The lowest plasmon is taken as the first energy at which ε₁ rises through zero with an ε₂ under 2, or under 5 if that zero is sharp. The strongest peak of energy loss can lie far higher. Over 8 eV ε₁ often grazes zero, so the plasmon can be many eV wide, and another zero could have counted. Its energy hasn't been tested against measurement."], "structure": {"cell": {"a": 5.074, "b": 6.413, "c": 11.11}, "sites": [["Hf", "2a", 0, 0, 0], ["Zr", "2b", 0.5, 0, 0.1657], ["Zr", "2b", 0.5, 0, 0.6634], ["Zr", "4d", 0, 0.2486, 0.2491], ["Zr", "4e", 0.5, 0.2462, 0.4185], ["Ti", "2a", 0, 0, 0.4996]], "relaxed_in": "r²SCAN", "starting_structure": "a calculated one from the Alexandria database"}, "values": {"unscreened_plasma_energy_of_free_electrons_eV": 3.71, "polarisation_of_plasmon_and_onset": "none, as they are those of the mean ε", "lowest_plasmon_eV": 9.66, "interband_onset_eV": null, "reflectance_percent": {"450 nm": 61, "550 nm": 64, "633 nm": 62, "650 nm": 63}, "permittivity_at_633_nm": {"ε1": -4.4, "ε2": 29}, "interband_ε2": {"0.5 eV": 40, "0.75 eV": 57, "1 eV": 45, "1.25 eV": 41, "1.5 eV": 34, "2 eV": 28, "3 eV": 16, "5 eV": 8.0}, "plasmonic_quality_−ε1/ε2_at_633_nm": 0.15, "colour_CIELAB": {"L*": 83, "a*": -1, "b*": 2, "C*": 2}, "sunlight_absorbed_by_an_opaque_piece_percent": 37, "daylight_through_a_10_nm_film_percent": 16, "width_of_hyperbolic_range_eV": 0.0, "absorption_of_a_small_sphere_in_water_um2_per_um3": {"400 to 700 nm": 12, "700 to 1350 nm": 3.6}, "mean_interband_ε2_from_800_to_2500_nm": 45}, "ground_state": {"method": "r²SCAN", "program": "dft", "energy_above_hull_meV_per_atom": 51, "magnetic_order": "none"}, "notes_on_the_results": {"notes": ["The mean ε₁ first rises through zero at 0.51 eV, but with an ε₂ of 51 that is too damped to count as a plasmon. The lowest zero that is sharp, or has little loss, is the plasmon at 9.66 eV. By axis, the lowest plasmons are: none under 8 eV (a zero at 0.40 eV is too damped) along a, 7.87 eV (a zero at 0.56 eV is too damped) along b and 7.86 eV (a zero at 0.56 eV is too damped) along c.", "Up to 8 eV, the mean ε₂ of the transitions between bands has a local peak of 58 at 0.8 eV. It is already over 1 at 0.3 eV, the lowest energy that is looked at, so no onset is given. A clear window, in which it stays under 1 just above the plasmon, is looked for only where the plasmon lies under 5 eV.", "At 633 nm, by axis, ε is −21 + 32i along a, 3.7 + 27i along b and 4.2 + 28i along c. Depending on the polarisation, it reflects 74% along a, 56% along b and 57% along c, a contrast of 17 points by the unrounded values.", "The absorption of a small sphere of it in water has no strong, clear peak between 0.5 and 5 eV, but rises to 65 μm² per μm³ by 5 eV. The sphere's plasmon needs ε₁ near −3.5 and a small ε₂.", "From 1.65 eV to 2.22 eV, ε₁ is negative for one polarisation and positive for another, and that is the widest of several such stretches. But to count as hyperbolic it has to be larger in size than ε₂ in both, and no such range is 0.05 eV wide. Within that stretch it comes nearest at 1.72 eV, where ε is −11 + 53i along a, 5.4 + 29i along b and 5.7 + 28i along c."]}, "run_times": {"this_property": ["r²SCAN single point with independent-particle optics (8 atoms, 320 k-points, 160-point k-mesh for the optics, 150 bands, k·p interpolation between the k-points): 1.9 min on 4 vCPUs (AMD EPYC)."]}}